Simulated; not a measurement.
{"formula": "Ca2YHfBi4", "space_group": "P2/m", "property": "optical response and colour of a metal", "method": {"name": "r²SCAN+rVV10", "program": "dft", "known_error": "In our tests on 21 metals, its reflectance near 633 nm missed the measured one by 4 percentage points in the median, but by 19 to 28 in copper, TiN and AuAl₂, and in an earlier test by 38 in VN."}, "notes": ["The spectrum is that of independent particles, without local fields or spin–orbit coupling. The free electrons' damping isn't calculated, but taken as 0.1 eV. The transitions between bands are smeared by 0.1 eV, and their lifetimes, which would smooth peaks and dips, are left out.", "A reflectance is a flat surface's at normal incidence, and the colour is that of its mirror reflection in daylight. They and ε are means over polarisations. The film is free-standing and has that mean ε, and the sunlight is AM1.5G. The sphere is far smaller than the wavelength, and a value for a range is a mean over photon energy. The dip is the lowest clear local minimum from 390 to 750 nm, and its place is only rough.", "The lowest plasmon is taken as the first energy at which ε₁ rises through zero with an ε₂ under 2, or under 5 if that zero is sharp. The strongest peak of energy loss can lie far higher. Over 8 eV ε₁ often grazes zero, so the plasmon can be many eV wide, and another zero could have counted. Its energy hasn't been tested against measurement."], "structure": {"cell": {"a": 7.583, "b": 4.346, "c": 7.883, "beta": 108.34}, "sites": [["Ca", "1a", 0, 0, 0], ["Ca", "1e", 0.5, 0.5, 0], ["Y", "1f", 0, 0.5, 0.5], ["Hf", "1g", 0.5, 0, 0.5], ["Bi", "2m", 0.2569, 0, 0.7356], ["Bi", "2n", 0.2682, 0.5, 0.2708]], "relaxed_in": "r²SCAN+rVV10", "starting_structure": "a calculated one from the Alexandria database"}, "values": {"unscreened_plasma_energy_of_free_electrons_eV": 2.81, "least_unscreened_plasma_energy_over_polarisations_eV": 2.18, "polarisation_of_plasmon_and_onset": "in the direction in which the crystal conducts best", "lowest_plasmon_eV": 14.1, "interband_onset_eV": null, "reflectance_percent": {"450 nm": 31, "550 nm": 34, "633 nm": 42, "650 nm": 44}, "permittivity_at_633_nm": {"ε1": 1.4, "ε2": 10}, "dip_in_reflectance": {"wavelength_nm": 500, "reflectance_percent": 30}, "interband_ε2": {"0.5 eV": 9.4, "0.75 eV": 15, "1 eV": 19, "1.25 eV": 19, "1.5 eV": 15, "2 eV": 9.6, "3 eV": 7.7, "5 eV": 9.5}, "colour_CIELAB": {"L*": 66, "a*": 7, "b*": 6, "C*": 9}, "sunlight_absorbed_by_an_opaque_piece_percent": 58, "daylight_through_a_10_nm_film_percent": 47, "width_of_hyperbolic_range_eV": 0.0, "absorption_of_a_small_sphere_in_water_um2_per_um3": {"400 to 700 nm": 16, "700 to 1350 nm": 6.6}, "mean_interband_ε2_from_800_to_2500_nm": 16}, "ground_state": {"method": "r²SCAN+rVV10", "program": "dft", "energy_above_hull_meV_per_atom": 26, "magnetic_order": "none"}, "notes_on_the_results": {"notes": ["The free electrons' plasma energy is 2.81 eV (3.1 along b, 3.0 along a and 2.2 perpendicular to the ab plane). The plasmon is given for light polarised in the direction in which the crystal conducts best. That polarisation's ε₁ first rises through zero at 0.60 eV, but with an ε₂ of 17 that is too damped to count as a plasmon. The lowest zero that is sharp, or has little loss, is the plasmon at 14.10 eV.", "Up to 8 eV, the mean ε₂ of the transitions between bands has local peaks of 19 at 1.1 eV and 13 at 4.3 eV. For light polarised in the direction in which the crystal conducts best, the ε₂ of the transitions between bands is already over 1 at 0.3 eV, the lowest energy that is looked at, so no onset is given. A clear window, in which it stays under 1 just above the plasmon, is looked for only where the plasmon lies under 5 eV.", "At 633 nm, by axis, ε is −2.0 + 10i along a, −0.87 + 11i along b and 7.1 + 9.6i perpendicular to the ab plane. Depending on the polarisation, the reflectance runs from 35 to 47%, a contrast of 12 points.", "Between 0.5 and 5 eV, a small sphere of it in water absorbs with its most prominent peak at 2.25 eV, where its cross-section for each volume is 19 μm² per μm³ and ε is 1.0 + 7.5i for the polarisation that absorbs most. By 5 eV that cross-section has risen further, to 55. The sphere's plasmon needs ε₁ near −3.5 and a small ε₂.", "From 1.61 eV to 2.11 eV, ε₁ is negative for one polarisation and positive for another, and that is the widest of several such stretches. But to count as hyperbolic it has to be larger in size than ε₂ in both, and no such range is 0.05 eV wide. Within that stretch it comes nearest at 1.88 eV, where ε is −3.1 + 12i along a and 6.9 + 9.8i perpendicular to the ab plane."]}, "run_times": {"this_property": ["r²SCAN+rVV10 single point with independent-particle optics (8 atoms, 240 k-points, 120-point k-mesh for the optics, 146 bands, k·p interpolation between the k-points): 38 s on 16 vCPUs (AMD EPYC)."]}}